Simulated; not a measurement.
{"formula": "KGaH4", "space_group": "Pnma", "property": "doping limits", "method": {"name": "r²SCAN supercells of the charged native defects, at one k-point, corrected for their size, and set against HSE06's band edges", "program": "VASP 6.6.1, with our DFT code for the band edges and the permittivity, and pydefect 0.10.1 for the correction", "known_error": "Where two crystals' limits differed by 0.75 eV or more, the one with the lower value had reached the higher measured carrier density in 26 of 26 p-type pairs, mostly against three oxides, and 36 of 47 n-type ones, and in wide gaps the limits can be too hopeful by 0.7 eV or more."}, "notes": ["The limits are from vacancies of K, Ga and H; the vacancy of a whole GaH₄ ion; interstitial K, Ga and H; the antisites K on H, Ga on H, Ga on K and H on Ga. Net charges are in brackets, with any spin. With its electrons paired, each is taken at its usual charges, or, if it has none, at growing charges of both signs, up to one that is too great for it, and beyond 4 only as far as its ions' full charges lead. Unpaired electrons are tried where one of those states has a level for them. A listed state needn't be the defect's stable one anywhere in the gap, and at a high charge may include carriers that the host traps beside it. No molecular ion was calculated as an interstitial. The supercell has 96 atoms, and its images lie 11.5 Å apart. There, at one mean-value k-point, away from Γ, VASP relaxed 65 defect structures with PBEsol, and then, with r²SCAN, each defect's best at each charge that it held. A relaxation stops, often at its first step in the second functional, once it is predicted to gain under 4 meV more in the first or 8 meV in the second, and that gain is counted. One that runs out of steps may have up to 50 meV left. The size correction (after Kumagai and Oba) uses a static permittivity of 6.0 to 8.2 by axis.", "A limit is the Fermi level at which the first of these native defects costs nothing, and says nothing of whether a dopant dissolves or is shallow.", "The remaining notes are on the crystal's structure and ground state.", "The gap in r²SCAN is typically 20 to 30% too narrow, by our tests."], "structure": {"cell": {"a": 8.944, "b": 5.511, "c": 7.213}, "sites": [["K", "4c", 0.1793, 0.25, 0.1651], ["Ga", "4c", 0.0668, 0.25, 0.6905], ["H", "4c", 0.1998, 0.25, 0.546], ["H", "4c", 0.4078, 0.25, 0.904], ["H", "8d", 0.0835, 0.0175, 0.8198]], "relaxed_in": "r²SCAN", "starting_structure": "a measured one, of the deuterated compound, from the Crystallography Open Database"}, "values": {"host_band_gap_eV": 6.24, "p_type_limit_above_valence_band_eV": 3.42, "n_type_limit_below_conduction_band_eV": 0.95, "growth_for_these_limits": "the one that needs the least gas"}, "ground_state": {"method": "r²SCAN", "program": "our DFT code", "energy_above_hull_meV_per_atom": 0, "magnetic_order": "none"}, "notes_on_the_results": {"notes": ["Aligned by the mean electrostatic potential, HSE06's valence-band top lies 0.43 eV below r²SCAN's, and its conduction-band bottom 0.26 eV above r²SCAN's, whose gap is 5.54 eV with the supercell's settings. The chemical potentials are bounded by the crystal's competing phases, calculated in our DFT code with r²SCAN at 0 K, and by H₂ at 1000 K and 1 bar, with free energies from CODATA and the NIST-JANAF tables. Any lower form of its own formula is ignored.", "p-type limit: 3.42 eV, counted from the valence-band top into the gap. With the Fermi level there, the GaH₄ vacancy (+) costs nothing. This is with chemical potentials, counted from the elements at 0 K, of −0.85 eV for K, −0.07 eV for Ga and −0.15 eV for H, in equilibrium with solid KGaH₂ (structure by analogy) and solid K₃Ga₁₃ from the Materials Project. By these energies the crystal can't form from H₂ at 1000 K and 1 bar (−0.71 eV for H), so the growth that needs the least of that gas is taken, whether or not it is the best. For p-type doping it is usually the worst. The limit depends on how stable solid KGaH₂ really is, for which only a predicted structure was used.", "In that growth, with the Fermi level at the valence-band top, the formation energies, in the order in which the donors would pin it, are −3.42 eV for the GaH₄ vacancy (+), −2.69 eV for the H vacancy (+), −5.04 eV for K on H (2+), −2.38 eV for interstitial H (+), −2.33 eV for interstitial K (+), −3.97 eV for Ga on H (2+), −1.31 eV for K on H (+, spin 1/2), −2.57 eV for interstitial Ga (2+, spin 1/2), −2.44 eV for Ga on K (2+), −1.07 eV for interstitial Ga (+), −0.80 eV for Ga on H (+, spin 1/2) and 0.31 eV for Ga on K (+, spin 1/2). For interstitial Ga (3+), K on H (4+), Ga on H (4+), Ga on H (3+), a lower form of Ga on K (2+) and Ga on K (3+) there is only a rough estimate from PBEsol, by which each would pin the Fermi level later. Around the GaH₄ vacancy (+), its 6 nearest K (at first 3.53 to 3.94 Å away) move about 0.15 Å outwards, and its 2 nearest Ga (at first 4.10 Å away) move about 0.15 Å inwards, counted from where the ion's middle was.", "n-type limit: 0.95 eV, counted from the conduction-band bottom into the gap. With the Fermi level there, the H vacancy (−) costs nothing. This is with chemical potentials, counted from the elements at 0 K, of −0.43 eV for K, −0.49 eV for Ga and −0.15 eV for H, in equilibrium with solid KGaH₂ (structure by analogy) and solid KH from the Materials Project. By these energies the crystal can't form from H₂ at 1000 K and 1 bar (−0.71 eV for H), so the growth that needs the least of that gas is taken, whether or not it is the best. For p-type doping it is usually the worst. The limit depends on how stable solid KGaH₂ really is, for which only a predicted structure was used.", "In that growth, with the Fermi level at the conduction-band bottom, the formation energies, in the order in which the acceptors would pin it, are −0.95 eV for the H vacancy (−), −0.67 eV for the K vacancy (−), −0.56 eV for interstitial H (−), 0.23 eV for Ga on H (2−) and 0.80 eV for Ga on H (−, spin 1/2). For the Ga vacancy (3−), H on Ga (2−), K on H (2−), K on H (4−), a lower form of Ga on H (2−) and Ga on H (4−) there is only a rough estimate from PBEsol, by which each would pin the Fermi level later. Around the H vacancy (−), its nearest Ga (at first 1.58 Å away) moves about 0.4 Å inwards.", "HSE06 often falls short in a gap this wide. DD-RSH-CAM, a hybrid whose exact exchange follows the crystal's screening in r²SCAN, puts the band edges 8.2 eV apart, by our DFT code and without spin–orbit coupling. With its edges in place of HSE06's, the same defects would give a p-type limit of 4.66 eV and an n-type limit of 1.70 eV. In our tests on four oxides and nitrides, published n-type limits lay within about 0.2 eV of DD-RSH-CAM's, and three p-type ones between the two hybrids'.", "The remaining notes are on the crystal's structure and ground state.", "An estimate puts this formula's other structure higher. It rests on a stored DFT result in ABINIT's r²SCAN, shifted by a fit to the scale of our DFT code's r²SCAN. Only the shift depends on a structure that a learned potential relaxed."]}, "run_times": {"this_property": ["Our DFT code, r²SCAN single point (24 atoms, 36 k-points): 10 s on 4 vCPUs (AMD EPYC).", "Our DFT code, HSE06 single point with band energies (24 atoms, 16 k-points, bands at 5 k-points): 77 s on 16 vCPUs (AMD EPYC).", "Our DFT code, r²SCAN single point with band energies (24 atoms, 64 k-points, bands at 4 k-points): 13 s on 4 vCPUs (AMD EPYC).", "Our DFT code, r²SCAN DFPT Γ-point phonons, permittivity and Born charges with their ground state (24 atoms, 36 k-points, further k-points of its own for the field's response): 31 s on 16 vCPUs (AMD EPYC).", "pydefect, finite-size charge corrections, 82 runs: 2 to 3 s each on 4 vCPUs, summing to 3.1 min.", "Our DFT code, r²SCAN DFPT permittivity and Born charges with their ground state (24 atoms, 36 k-points, further k-points of its own for the field's response): 9 s on 16 vCPUs (AMD EPYC).", "Our DFT code, RPA@r²SCAN dielectric matrix at one q-point with its ground state (24 atoms, 2 k-points, 1,483 empty bands, 150 eV screening cutoff): 89 s on 16 vCPUs (Intel Xeon).", "Our DFT code, DD-RSH-CAM single point (24 atoms, 16 k-points): 41 s on 16 vCPUs (AMD EPYC).", "Our DFT code, DD-RSH-CAM's screened stand-in single point with band energies (24 atoms, 16 k-points, bands at 5 k-points): 90 s on 16 vCPUs (AMD EPYC).", "Its runs, timed or not, include those on the perfect crystal, and any on an element, but not those behind its hull of competing phases."]}}